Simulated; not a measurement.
{"formula": "CsMnTiS3", "space_group": "P-1", "property": "Bader charges", "method": {"name": "r²SCAN, with Bader's analysis of the density", "program": "our DFT code", "known_error": "In our tests on over 100 crystals, our DFT code's and VASP's mean charges of an element differed by 0.01 e in the median, and by about 0.3 e at most, in perchlorates, where our DFT code's match a calculation with all the electrons."}, "notes": ["A Bader charge is not an oxidation state: in a salt it's usually smaller, and in an alloy it also counts how the atoms share the space.", "Our own script averages the atoms' charges, and gives any maximum of the density on a bond between two like atoms of a non-metal or metalloid to those atoms.", "The remaining notes are on the crystal's structure and ground state.", "r²SCAN can choose the wrong magnetic order, or give one to a crystal that really has none."], "caution": "The crystal's structure or ground state is in some doubt; see the notes after the results.", "values": {"mean_charges_e": {"Cs": 0.82, "Mn": 1.1, "Ti": 1.71, "S": -1.21}, "mean_basin_volumes_Å3": {"Cs": 35.7, "Mn": 12.1, "Ti": 10.2, "S": 28.9}}, "structure": {"cell": {"a": 7.491, "b": 8.011, "c": 10.583, "alpha": 85.6, "beta": 69.33, "gamma": 76.79}, "sites": [["Cs", "2i", 0.2456, 0.517, 0.2494], ["Cs", "2i", 0.2537, 0.4831, 0.749], ["Mn", "2i", 0.1117, 0.0666, 0.2548], ["Mn", "2i", 0.3888, 0.9283, 0.7602], ["Ti", "1a", 0, 0, 0], ["Ti", "1d", 0.5, 0, 0], ["Ti", "2i", 0.2539, 0.0027, 0.4892], ["S", "2i", 0.037, 0.7874, 0.5421], ["S", "2i", 0.0988, 0.1047, 0.7499], ["S", "2i", 0.1749, 0.2091, 0.0481], ["S", "2i", 0.3241, 0.7815, 0.9598], ["S", "2i", 0.4062, 0.8888, 0.2487], ["S", "2i", 0.4673, 0.2093, 0.4503]], "relaxed_in": "r²SCAN", "starting_structure": "a calculated one from the Alexandria database"}, "ground_state": {"method": "r²SCAN", "program": "our DFT code", "energy_above_hull_meV_per_atom": 61, "magnetic_order": "ferrimagnetic", "kind_of_order_is_decided_in_this_method": false}, "notes_on_the_results": {"notes": ["The remaining notes are on the crystal's structure and ground state.", "The crystal's relaxation began in space group Cmcm with 12 atoms in the primitive cell, and didn't keep that symmetry.", "The magnetic order is undecided, since the runs disagree on how the lowest states rank.", "Against the structure on which the magnetic orders were first compared, the lowest one's relaxation strains the crystal by up to 1.0% and shifts atoms by up to 0.11 Å.", "Without a U, the gap in r²SCAN of a compound with moments on an open d shell can be several times too narrow."]}, "run_times": {"this_property": ["Our DFT code, r²SCAN single point with Bader charges (24 atoms, 160 k-points, spin-polarised): 5.2 min on 16 vCPUs (Intel Xeon)."]}}